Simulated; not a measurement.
{"formula": "LaRh2Zn3", "space_group": "P6/mmm", "property": "electric field gradients and quadrupole couplings", "method": {"name": "r²SCAN", "program": "dft", "known_error": "In our tests on 74 crystals, 83 quadrupole couplings of various elements lay typically 10% from the measured ones, and within 25% four times in five, though small ones can be far off."}, "notes": ["The gradients are for atoms at rest. Vzz is the tensor's principal value of largest size. A coupling is the size of eQVzz/h, for the isotope's tabulated quadrupole moment Q (Stone, IAEA, INDC(NDS)-0833, 2021)."], "caution": "Some of these results are doubtful; see the notes after them.", "values": {"sites": {"La": {"Vzz_1e21_V_per_m2": 24.8, "asymmetry": 0.0, "Vzz_axis": "along c", "isotope": "139La", "quadrupole_coupling_size_MHz": 123, "highest_NQR_line_MHz": 26.5}, "Rh": {"Vzz_1e21_V_per_m2": 2.3, "asymmetry": 0.0}, "Zn": {"Vzz_1e21_V_per_m2": 6.67, "asymmetry": 0.32, "isotope": "67Zn", "quadrupole_coupling_size_MHz": 19.7, "highest_NQR_line_MHz": 5.79}}}, "structure": {"cell": {"a": 5.417, "c": 4.118}, "sites": [["La", "1a", 0, 0, 0], ["Rh", "2c", "1/3", "2/3", 0], ["Zn", "3g", 0.5, 0, 0.5]], "relaxed_in": "r²SCAN", "starting_structure": "a calculated one from the Open Quantum Materials Database"}, "ground_state": {"method": "r²SCAN", "program": "dft", "energy_above_hull_meV_per_atom": 78, "magnetic_order": "none"}, "notes_on_the_results": {"notes": ["At Rh and Zn, a coarser mesh of k-points may change the gradient by up to a quarter, or by 0.04 × 10²¹ V/m² where it is small.", "The remaining notes are on the crystal's structure and ground state.", "The crystal lies 78 meV per atom above another structure of this formula, one from our own calculations in space group P6/mmm too but with its atoms arranged differently."]}, "run_times": {"this_property": ["r²SCAN single point with electric field gradients, 2 runs (6 atoms): 21 s (2,304 k-points) and 35 s (4,500 k-points) on 4 vCPUs (AMD EPYC)."]}}